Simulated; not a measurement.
{"formula": "La2CuZn3", "space_group": "Fmmm", "property": "Bader charges", "method": {"name": "r²SCAN, with Bader's analysis of the density", "program": "our DFT code", "known_error": "In our tests on over 100 crystals, our DFT code's and VASP's mean charges of an element differed by 0.01 e in the median, and by about 0.3 e at most, in perchlorates, where our DFT code's match a calculation with all the electrons."}, "notes": ["A Bader charge is not an oxidation state: in a salt it's usually smaller, and in an alloy it also counts how the atoms share the space.", "Our own script averages the atoms' charges, and gives any maximum of the density on a bond between two like atoms of a non-metal or metalloid to those atoms.", "Electrons between the atoms, as in an electride, count as an atom's unless the density has a maximum there."], "values": {"mean_charges_e": {"La": 1.34, "Cu": -0.77, "Zn": -0.64}, "mean_basin_volumes_Å3": {"La": 23.4, "Cu": 21.1, "Zn": 21.6}}, "structure": {"cell": {"a": 7.393, "b": 9.1, "c": 15.768}, "sites": [["La", "8f", 0.25, 0.25, 0.25], ["La", "8g", 0.2436, 0, 0], ["Cu", "8i", 0, 0, 0.1672], ["Zn", "8i", 0, 0, 0.332], ["Zn", "16m", 0, 0.2488, 0.084]], "relaxed_in": "r²SCAN", "starting_structure": "a calculated one from the Alexandria database"}, "ground_state": {"method": "r²SCAN", "program": "our DFT code", "energy_above_hull_meV_per_atom": 31, "magnetic_order": "none"}, "run_times": {"this_property": ["Our DFT code, r²SCAN single point with Bader charges (12 atoms, 320 k-points): 81 s on 4 vCPUs (Intel Xeon)."]}}